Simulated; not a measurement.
{"formula": "As2O5", "space_group": "P2_12_12_1", "property": "point defect", "of": {"defect": "Mo on As's site", "site": ["As", "4a", 0.1221, 0.6528, 0.902]}, "method": {"name": "r²SCAN supercell at one k-point, searched from several starting structures in PBEsol, relaxed in VASP, given its energies by single points in our DFT code, corrected for its size, and set against HSE06's band edges", "program": "VASP 6.6.1 for the supercells' structures, with our DFT code for their energies, our DFT code for the band edges and the permittivity, and pydefect 0.10.1 for the correction", "known_error": "Twenty donors' levels were 0.15 eV from measured ones on average, but the seven deeper than 0.1 eV were 0.4 off and the worst 1.4; formation energies were 0.5 eV off for Schottky and Frenkel pairs, nearly all in halides, and a like calculation of neutral oxygen vacancies was 0.8 eV off. All those tests but the oxygen vacancies' had VASP's energies for the supercells, and not our DFT code's. The cells weren't relaxed again in our DFT code, which would usually change the energies only slightly. A capture's relaxation and emission peak are more sensitive to that."}, "notes": ["Where Mo has a partly filled d or f shell, its levels are less sure, since r²SCAN misplaces such a shell.", "The remaining notes are on the crystal's structure and ground state.", "The gap in r²SCAN is typically 20 to 30% too narrow, by our tests."], "caution": "Some of these results are doubtful; see the notes after them.", "structure": {"cell": {"a": 4.643, "b": 8.49, "c": 8.692}, "sites": [["As", "4a", 0.1156, 0.0326, 0.284], ["As", "4a", 0.1221, 0.6528, 0.902], ["O", "4a", 0.0492, 0.0049, 0.4748], ["O", "4a", 0.0965, 0.3161, 0.5408], ["O", "4a", 0.1392, 0.1088, 0.7538], ["O", "4a", 0.1755, 0.52, 0.3306], ["O", "4a", 0.2109, 0.2233, 0.2525]], "relaxed_in": "r²SCAN", "starting_structure": "a measured one from the Crystallography Open Database"}, "values": {"host_band_gap_eV": 3.77, "stable_charges": [1, 0], "transition_levels": [{"charges": "+1/0", "above_valence_band_eV": 2.69, "below_conduction_band_eV": 1.08}], "formation_energy_with_fermi_level_at_valence_band_top_eV": {"+1": -1.72, "0": 0.97, "-1": 4.74}, "formation_energy_with_fermi_level_in_mid_gap_eV": 0.16, "growth_for_these_energies": {"chemical_potentials_from_elements_at_0_K_eV": {"Mo": -5.18, "As": -1.65}, "in_equilibrium_with": ["solid AsO₂ from the Materials Project", "solid MoAs₂O₇ from the Materials Project"]}, "unpaired_electrons": {"+1": 0, "0": 1}, "capture_of_a_carrier": {"charge_before": 0, "captures": "hole", "zero_phonon_line_eV": 2.69, "relaxation_energy_eV": null, "mean_phonon_energy_meV": null, "huang_rhys_factor": null, "classical_barrier_to_nonradiative_capture_eV": null, "emission_peak_if_radiative_eV": null, "emission_width_at_300_K_eV": null}}, "ground_state": {"method": "r²SCAN", "program": "our DFT code", "energy_above_hull_meV_per_atom": 0, "magnetic_order": "none"}, "notes_on_the_results": {"notes": ["Charges from +1 to −1 were calculated, in a supercell of 84 atoms whose images lie 9.7 Å apart. There, at one mean-value k-point, away from Γ, VASP relaxed 13 defect structures with PBEsol, and then, with r²SCAN, the best at each charge that the defect held. A relaxation stops, often at its first step in the second functional, once it is predicted to gain under 4 meV more in the first or 8 meV in the second, and that gain is counted. One that runs out of steps may have up to 50 meV left. The size correction (after Kumagai and Oba) uses a static permittivity of 7.9 to 10.5 by axis. Of two sites it is on the one that is lowest at a charge of +1, by 0.08 eV in PBEsol. Its other charges were started only there, and on another site its levels may differ.", "Aligned by the mean electrostatic potential, HSE06's valence-band top lies 0.91 eV below r²SCAN's, and its conduction-band bottom 0.38 eV above r²SCAN's, whose gap is 2.48 eV with the supercell's settings. Unless it is said below, a deep level stays put while those edges move, so its depth changes by that edge's shift.", "The formation energies and levels are from single points in our DFT code with r²SCAN, at the same k-point, on the structures that VASP relaxed: the perfect cell's and the defect's at charges of +1, 0 and −1. The elements' energies are our DFT code's too, as the chemical potentials are. The structures, the spins, the orbitals that decide which states count and the relaxation that follows a capture are VASP's. So are r²SCAN's own gap and band edges above, and the energy by which the perfect crystal traps a carrier, which therefore compares only roughly with the energies here.", "No negative state was found to be stable in the gap (though the crossing (0/−1) lies only 0.01 eV inside the conduction band).", "At a charge of +1, it has 6 O at 1.83 to 1.93 Å, where As had 6 O at 1.79 to 1.86 Å. At a charge of 0, with one unpaired electron and 86% of the atoms' spin on one Mo, it has 6 O at 1.87 to 1.99 Å, where As had 6 O at 1.79 to 1.86 Å.", "By these energies the crystal can't form from O₂ at 1000 K and 1 bar (−1.10 eV for O), so the growth that needs the least of that gas is taken, whether or not it is the best.", "At a charge of 0 the defect can capture a hole from the valence-band top, which frees 2.69 eV. The energy that the atoms then give to phonons is too sensitive to the small forces that were left on the initial structure, so it isn't given, and nor is what follows from it. Any error in HSE06's gap passes into these energies. Transitions within Mo's own d or f shells weren't calculated. The hole is taken from its band's edge, though by this method it first traps itself in this crystal, by 0.84 eV, which would lower the zero-phonon line by as much.", "With the Fermi level less than 1.72 eV above the valence-band top its energy is below zero, so it would form until it had pushed the Fermi level back.", "Only the nearest neighbours are listed, so longer bonds may be left out. HSE06 often makes so wide a gap too narrow, by a few tenths of an eV or, in the widest, by over 2 eV, so levels may lie further from one edge or both than is given, and one just inside the true gap may be missed. The edges' error also passes into the formation energies of charged states, and of those with a shallow or localised carrier."]}, "run_times": {"this_property": ["Our DFT code, r²SCAN single point (28 atoms, 45 k-points): 20 s on 4 vCPUs (Intel Xeon).", "Our DFT code, HSE06 single point (28 atoms, 45 k-points): 86 s on 16 vCPUs (AMD EPYC).", "Our DFT code, r²SCAN single point with band energies (28 atoms, 72 k-points, bands at 4 k-points): 37 s on 4 vCPUs (Intel Xeon).", "Our DFT code, r²SCAN DFPT Γ-point phonons, permittivity and Born charges with their ground state (28 atoms, 54 k-points, further k-points of its own for the field's response): 2.8 min on 16 vCPUs (AMD EPYC).", "pydefect, finite-size charge corrections, 15 runs: 2 to 3 s each on 4 vCPUs (AMD EPYC), summing to 34 s.", "Our DFT code, r²SCAN single point, 4 runs (84 atoms, 1 k-point): from 41 s to 96 s (spin-polarised, charged cell) on 4 vCPUs (Intel Xeon), summing to 4.5 min.", "Its runs, timed or not, include those on the perfect crystal, and any on an element, but not those behind its hull of competing phases."]}}